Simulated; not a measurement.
{"formula": "Pd4AuAs", "space_group": "C2/m", "property": "Mössbauer parameters", "of": {"nucleus": "197Au"}, "method": {"name": "r²SCAN", "program": "dft", "known_error": "Those of linear gold(I) were 11 to 38% too small, and those of square-planar gold(III) up to 1.9 mm/s off, most of all where the measured one is near zero."}, "notes": ["Spin–orbit coupling is left out, which can move the gradients at and beside Au. In our tests it moved some heavy elements' by next to nothing, and Bi's in Bi₂Se₃ by over half."], "structure": {"cell": {"a": 5.712, "b": 7.745, "c": 8.66, "beta": 100.84}, "sites": [["Pd", "4g", 0, 0.1841, 0], ["Pd", "4i", 0.2536, 0, 0.5099], ["Pd", "8j", 0.0461, 0.2466, 0.675], ["Au", "4i", 0.3513, 0, 0.8512], ["As", "4i", 0.1958, 0, 0.226]], "relaxed_in": "r²SCAN", "starting_structure": "a calculated one, made by putting other elements into a structure from the Materials Project or the Crystallography Open Database and relaxing it with the learned potential PET-OMat"}, "values": {"sites": {"Au": {"isomer_shift_mm_per_s": null, "quadrupole_splitting_mm_per_s": 1.29, "Vzz_1e21_V_per_m2": 11.0, "asymmetry": 0.79, "Vzz_axis": "along a"}}}, "ground_state": {"method": "r²SCAN", "program": "dft", "energy_above_hull_meV_per_atom": 39, "magnetic_order": "none"}, "notes_on_the_results": {"notes": ["The parameters are for atoms at rest. Velocities are for the γ ray of 77.3 keV. The splitting has the sign of eQVzz, for the ground level's tabulated quadrupole moment Q of +547 mb (Stone, IAEA, INDC(NDS)-0833, 2021).", "At Au the isomer shift comes out as +0.61 mm/s.", "By Löwdin's projections in the DFT code, Au's d orbitals hold 9.73 electrons, and dxy + dx²−y² − (dxz + dyz)/2 − dz² is +0.03, with z along the axis of Vzz. These counts move charge from anions to cations, so they compare only between sites with like neighbours, and to about 0.03 electron. A positive imbalance makes Vzz more positive, but uneven p orbitals, which aren't counted, often outweigh it.", "The isomer shift is against a source in Pt, from the density at the nucleus by a straight line that is fitted to the measured shifts of 12 sites. It misses those by nearly a fifth of their range, so the shift isn't given as a value."]}, "run_times": {"this_property": ["r²SCAN single point with electric field gradients (12 atoms, 1,152 k-points): 37 s on 16 vCPUs (Intel Xeon).", "r²SCAN single point with electric field gradients on a coarser k-mesh as a check (12 atoms, 540 k-points): 67 s on 4 vCPUs (Intel Xeon).", "r²SCAN single point (12 atoms, 540 k-points): 19 s on 16 vCPUs (AMD EPYC).", "Together these used 19 vCPU-minutes."]}}